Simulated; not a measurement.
{"material": "amorphous SiO₂/largely crystalline HfO₂ with an oxide layer of 75% Dy and 25% Ca", "family": "dipole layers between amorphous silica and largely crystalline hafnia", "design": {"dopant": "Ca", "codopant": "Dy", "share": 75}, "added_cations_1e14_per_cm2": {"Ca": 1.81, "Dy": 5.44}, "method": "Learned potentials made this structure. NEP89 quenched the two films, and PET-MAD relaxed them, and then, with every mass set to 25 u, melted the middle of the stack at 5000 K, held it at 3200 K for 4.5 ps, cooled it to 1400 K in 9 ps and then to 100 K, and relaxed it. r²SCAN in our DFT code at 500 eV (PAW, Γ point, dipole correction) then relaxed it for up to 12 steps, towards 0.12 eV/Å. Atoms tagged 0 stayed where the potentials put them, and those tagged 2 moved as one body. The undoped stacks' and crystalline oxides' values were calculated beforehand in our DFT code, with the same PAW files. A threshold shift is the vacuum step of a blank, which is the same stack with a layer of HfO₂, less this stack's. The learned potential is poor for open 4f shells, so it melted Y in place of Dy, and only the DFT relaxation tells the two apart. There Dy is trivalent, with its 4f electrons held in the core, so their levels are left out of the gap.", "check_against_measurements": "This method missed its check: for six elements, differences between mean shifts were 0.32 V off, where 0.25 was allowed and predicting no change gives 0.44. That supports a large change's direction, and not its size. The other quantities are unchecked. No measured shift was compared for Ca. Measured with Dy alone, in other stacks: about −0.25 V from a 1 nm cap, of which an unknown share reached the interface (Van Elshocht et al., Journal of Vacuum Science and Technology B 27, 209, 2009).", "limits": "There is no silicon channel, gate metal or fixed charge, and the layer was put at the interface by hand. The potentials have no explicit long-range electrostatics. PET-MAD's energies favour large dipoles more than r²SCAN's do, so it probably exaggerates differences between layers. The slab's free faces can set its gap. The melt's height is fixed by an assumed volume for each oxide, which the added thickness mostly repeats.", "note": "This is one small glass. Its step scatters from glass to glass by 0.6 to 1.2 V, depending on the layer, so only the mean of many is a prediction. A state's shares are as our DFT code divides it among the atoms, and another division would give other shares.", "caution": "Some of these results are doubtful; see the notes after them.", "zero_of_the_shifts": "The blank only adds HfO₂ to HfO₂, which should shift nothing, yet its vacuum step lies 0.26 ± 0.05 V from that of the stack with no layer, for an unknown cause. So the zero of these shifts is unsure by about that much, and those from the blank were mostly more negative than the measured ones.", "threshold_shift_of_all_cells_V": {"mean": -0.595, "standard_error": 0.078, "cells": 128, "mean_from_the_stack_with_no_layer": -0.33}, "r2SCAN": {"vacuum_step_hafnia_less_silica_eV": -0.902, "slab_gap_eV": 4.104, "highest_filled_state_shares": {"O": 0.94, "Si": 0.04, "Hf": 0.0, "Dy": 0.02, "Ca": 0.0}, "lowest_empty_state_shares": {"O": 0.4, "Si": 0.0, "Hf": 0.6, "Dy": 0.0, "Ca": 0.0}, "threshold_shift_V": -0.464, "largest_force_left_eV_per_angstrom": 0.082, "dopants": {"Ca": {"effective_coordination_number": 4.97, "oxygen_bond_angstrom": 2.356, "share_of_its_oxygens_on_Si": 0.27, "share_of_its_oxygens_on_Hf": 0.82}, "Dy": {"effective_coordination_number": 5.43, "oxygen_bond_angstrom": 2.287, "share_of_its_oxygens_on_Si": 0.61, "share_of_its_oxygens_on_Hf": 0.54}}, "Si_O_Si_bridges": 39, "oxygens_on_one_Si": 18, "O_O_bonds": 0}, "structure_from_the_learned_potentials": {"cell_angstrom": [10.5, 10.5, 29.0], "elements": "O O O O O Si Si O Si Si Si Si O O O O O O Si O O O Si O Si Si O Si Si O O O O O O Si O O O O Si O O O O Si Si Si O O O Si Si Si O O O O O O O Si O O O Si O O Si Si O O Hf O O O Hf Hf O O O O Hf O O Hf O O Hf O Hf O O O Hf O O O O O Hf Hf O O O O O O O Hf O O O O O O O Hf Hf Hf Hf O O O O O Hf O O Hf Hf O O Hf Hf O O Hf Hf O Hf Hf O O O O Dy O Ca Dy O O Dy O Dy O Ca O Dy O O O Dy", "tags": "0001110111010010110000111011001110100011000101001010110000100111100011111221121121211121112222111222211222222112111211222111222222121121121112211111111111111111111", "positions_angstrom": [[0.65, 7.372, 8.571], [7.923, 1.244, 8.8], [8.606, 9.774, 5.787], [1.364, 1.859, 14.074], [3.157, 0.114, 10.854], [8.225, 6.596, 9.813], [7.054, 9.508, 6.23], [7.173, 6.638, 11.015], [7.853, 2.842, 9.143], [5.651, 8.679, 13.354], [3.577, 5.791, 7.162], [5.734, 6.17, 11.583], [9.646, 9.429, 8.095], [1.666, 3.479, 5.235], [9.167, 7.941, 10.167], [0.365, 2.667, 7.333], [10.282, 4.23, 12.16], [2.144, 5.978, 11.244], [6.63, 6.561, 6.965], [2.725, 1.775, 6.857], [2.504, 6.864, 6.563], [7.392, 6.573, 8.41], [1.55, 3.099, 15.154], [0.845, 1.143, 11.467], [7.773, 2.002, 14.703], [6.426, 0.661, 8.537], [5.534, 0.235, 9.776], [5.293, 3.374, 11.013], [10.016, 9.482, 6.527], [9.395, 3.806, 5.462], [8.964, 3.01, 10.258], [9.406, 5.508, 10.004], [4.614, 6.315, 10.42], [0.58, 0.2, 6.344], [5.392, 7.149, 12.825], [1.262, 1.297, 7.346], [8.175, 3.65, 7.775], [7.003, 2.709, 5.536], [6.369, 3.23, 9.762], [3.788, 3.885, 10.547], [0.353, 3.848, 6.186], [1.536, 0.612, 8.775], [5.041, 6.431, 7.254], [5.298, 9.765, 12.186], [3.737, 4.37, 6.416], [3.122, 8.05, 19.101], [5.783, 1.675, 5.845], [3.136, 2.977, 5.851], [7.945, 3.329, 15.655], [4.432, 2.27, 5.118], [8.355, 0.562, 15.196], [7.929, 3.869, 6.189], [3.234, 5.436, 10.181], [1.606, 0.27, 10.371], [6.676, 9.743, 7.803], [6.801, 7.912, 6.06], [5.627, 1.62, 7.48], [6.175, 0.134, 5.404], [4.668, 8.303, 18.623], [0.434, 5.36, 6.803], [0.163, 8.031, 6.11], [10.34, 8.588, 9.242], [0.843, 9.247, 10.356], [4.778, 8.994, 14.679], [5.892, 4.578, 11.954], [0.928, 6.899, 7.016], [2.892, 5.455, 8.594], [7.207, 5.324, 6.078], [4.741, 0.369, 11.157], [10.122, 4.095, 10.561], [1.077, 3.738, 10.067], [9.707, 6.456, 13.356], [8.922, 7.821, 14.553], [1.429, 0.113, 21.869], [10.174, 8.218, 23.879], [6.695, 6.278, 20.216], [7.095, 4.953, 16.642], [3.177, 1.529, 22.352], [0.636, 5.863, 17.924], [10.124, 1.206, 20.24], [6.678, 0.16, 23.824], [3.785, 3.413, 13.334], [10.175, 6.778, 22.356], [5.581, 5.877, 17.906], [6.144, 1.762, 14.584], [4.78, 3.334, 14.945], [4.925, 7.892, 22.065], [2.996, 9.364, 20.034], [10.357, 7.735, 17.99], [2.064, 8.013, 17.925], [4.926, 9.366, 23.454], [8.437, 5.364, 21.87], [3.176, 0.16, 23.825], [8.423, 7.89, 22.068], [1.418, 0.307, 19.749], [7.92, 3.812, 18.384], [5.415, 3.419, 19.583], [6.672, 8.218, 23.882], [4.926, 2.644, 22.062], [6.677, 5.409, 23.824], [4.926, 4.115, 23.453], [8.637, 5.209, 19.748], [3.005, 4.352, 19.091], [10.179, 5.409, 23.829], [3.176, 5.41, 23.827], [3.177, 8.22, 23.88], [8.437, 0.112, 21.87], [1.428, 5.362, 21.87], [10.178, 0.158, 23.827], [6.794, 7.684, 18.542], [8.298, 6.272, 18.049], [8.426, 2.641, 22.067], [3.12, 6.701, 20.094], [8.229, 0.976, 18.138], [6.694, 9.19, 19.968], [1.425, 7.891, 22.069], [10.256, 3.978, 19.773], [1.261, 5.238, 19.628], [3.174, 6.78, 22.354], [6.674, 6.78, 22.356], [1.426, 9.365, 23.455], [6.503, 8.18, 16.632], [5.574, 3.08, 16.982], [0.119, 9.363, 19.309], [4.931, 0.117, 21.869], [10.178, 2.968, 23.876], [8.426, 9.364, 23.454], [6.674, 2.97, 23.878], [1.429, 2.641, 22.065], [1.428, 4.114, 23.454], [8.588, 10.269, 19.695], [3.178, 2.969, 23.879], [5.202, 0.662, 18.011], [4.834, 5.215, 19.682], [6.675, 1.531, 22.354], [8.525, 8.701, 18.421], [1.419, 4.43, 14.215], [8.429, 4.114, 23.454], [4.967, 10.246, 19.818], [6.65, 1.182, 20.258], [6.655, 2.228, 18.492], [10.177, 1.528, 22.353], [4.927, 5.365, 21.868], [2.991, 2.981, 15.975], [1.569, 1.429, 18.148], [5.081, 1.889, 11.63], [9.612, 4.429, 14.284], [10.138, 6.613, 20.194], [4.556, 7.12, 16.085], [1.922, 3.384, 12.2], [7.196, 8.828, 13.895], [5.502, 5.153, 15.305], [10.205, 0.668, 13.382], [10.202, 8.964, 13.248], [3.505, 2.436, 18.167], [0.201, 3.195, 16.03], [10.011, 2.475, 17.988], [10.019, 8.2, 16.119], [6.39, 10.13, 15.844], [8.235, 5.987, 15.347], [8.708, 2.367, 13.432], [3.337, 1.316, 20.188], [0.417, 7.248, 11.915]]}, "structure_after_r2SCAN": {"cell_angstrom": [10.5, 10.5, 29.0], "elements": "O O O O O Si Si O Si Si Si Si O O O O O O Si O O O Si O Si Si O Si Si O O O O O O Si O O O O Si O O O O Si Si Si O O O Si Si Si O O O O O O O Si O O O Si O O Si Si O O Hf O O O Hf Hf O O O O Hf O O Hf O O Hf O Hf O O O Hf O O O O O Hf Hf O O O O O O O Hf O O O O O O O Hf Hf Hf Hf O O O O O Hf O O Hf Hf O O Hf Hf O O Hf Hf O Hf Hf O O O O Dy O Ca Dy O O Dy O Dy O Ca O Dy O O O Dy", "tags": "0001110111010010110000111011001110100011000101001010110000100111100011111221121121211121112222111222211222222112111211222111222222121121121112211111111111111111111", "positions_angstrom": [[0.65, 7.372, 8.571], [7.923, 1.244, 8.8], [8.606, 9.774, 5.787], [1.332, 1.858, 14.008], [3.137, 0.132, 10.853], [8.219, 6.599, 9.806], [7.054, 9.508, 6.23], [7.18, 6.627, 11.02], [7.837, 2.845, 9.142], [5.611, 8.684, 13.333], [3.577, 5.791, 7.162], [5.729, 6.166, 11.571], [9.646, 9.429, 8.095], [1.666, 3.479, 5.235], [9.162, 7.94, 10.167], [0.365, 2.667, 7.333], [10.265, 4.301, 12.108], [2.147, 5.942, 11.246], [6.63, 6.561, 6.965], [2.725, 1.775, 6.857], [2.504, 6.864, 6.563], [7.392, 6.573, 8.41], [1.48, 3.084, 15.103], [0.804, 1.147, 11.44], [7.701, 1.997, 14.608], [6.426, 0.661, 8.537], [5.518, 0.236, 9.763], [5.275, 3.372, 11.005], [10.016, 9.482, 6.527], [9.395, 3.806, 5.462], [8.937, 3.028, 10.26], [9.402, 5.514, 9.939], [4.62, 6.305, 10.401], [0.58, 0.2, 6.344], [5.358, 7.152, 12.801], [1.262, 1.297, 7.346], [8.175, 3.65, 7.775], [7.003, 2.709, 5.536], [6.348, 3.225, 9.747], [3.782, 3.874, 10.516], [0.353, 3.848, 6.186], [1.536, 0.612, 8.775], [5.041, 6.431, 7.254], [5.268, 9.755, 12.154], [3.737, 4.37, 6.416], [3.026, 8.0, 19.023], [5.783, 1.675, 5.845], [3.136, 2.977, 5.851], [7.87, 3.33, 15.553], [4.432, 2.27, 5.118], [8.261, 0.562, 15.138], [7.929, 3.869, 6.189], [3.238, 5.426, 10.176], [1.588, 0.271, 10.366], [6.676, 9.743, 7.803], [6.801, 7.912, 6.06], [5.627, 1.62, 7.48], [6.175, 0.134, 5.404], [4.574, 8.258, 18.557], [0.434, 5.36, 6.803], [0.163, 8.031, 6.11], [10.34, 8.585, 9.244], [0.842, 9.248, 10.35], [4.726, 9.013, 14.645], [5.888, 4.575, 11.937], [0.928, 6.899, 7.016], [2.892, 5.455, 8.594], [7.207, 5.324, 6.078], [4.722, 0.375, 11.142], [10.108, 4.11, 10.518], [1.055, 3.725, 10.024], [9.694, 6.45, 13.37], [8.861, 7.815, 14.516], [1.321, 0.054, 21.79], [10.066, 8.16, 23.8], [6.598, 6.224, 20.149], [7.023, 4.932, 16.576], [3.069, 1.471, 22.273], [0.521, 5.795, 17.856], [10.009, 1.161, 20.154], [6.57, 0.101, 23.744], [3.758, 3.479, 13.265], [10.067, 6.72, 22.276], [5.492, 5.846, 17.841], [6.074, 1.771, 14.482], [4.716, 3.338, 14.888], [4.817, 7.834, 21.986], [2.882, 9.325, 19.937], [10.286, 7.686, 17.939], [1.991, 7.932, 17.829], [4.818, 9.307, 23.375], [8.329, 5.306, 21.79], [3.068, 0.102, 23.746], [8.315, 7.832, 21.988], [1.321, 0.288, 19.67], [7.843, 3.742, 18.316], [5.298, 3.372, 19.491], [6.564, 8.16, 23.803], [4.818, 2.586, 21.983], [6.569, 5.35, 23.745], [4.818, 4.057, 23.373], [8.545, 5.152, 19.672], [2.909, 4.306, 19.017], [10.071, 5.351, 23.75], [3.068, 5.352, 23.748], [3.069, 8.162, 23.8], [8.329, 0.054, 21.79], [1.32, 5.304, 21.791], [10.07, 0.1, 23.748], [6.705, 7.643, 18.495], [8.184, 6.204, 17.977], [8.318, 2.583, 21.988], [3.016, 6.66, 20.019], [8.099, 0.886, 18.037], [6.586, 9.158, 19.901], [1.317, 7.832, 21.989], [10.162, 3.922, 19.704], [1.163, 5.173, 19.554], [3.066, 6.722, 22.275], [6.566, 6.721, 22.276], [1.318, 9.307, 23.375], [6.439, 8.2, 16.602], [5.504, 3.034, 16.897], [0.063, 9.338, 19.204], [4.823, 0.058, 21.79], [10.07, 2.91, 23.797], [8.318, 9.306, 23.375], [6.566, 2.911, 23.799], [1.321, 2.583, 21.986], [1.32, 4.056, 23.375], [8.485, 10.226, 19.623], [3.07, 2.91, 23.8], [5.105, 0.614, 17.92], [4.736, 5.169, 19.608], [6.567, 1.473, 22.274], [8.462, 8.602, 18.44], [1.352, 4.419, 14.172], [8.322, 4.056, 23.374], [4.857, 10.202, 19.736], [6.55, 1.143, 20.177], [6.556, 2.184, 18.417], [10.07, 1.47, 22.273], [4.819, 5.307, 21.789], [2.92, 2.972, 15.912], [1.472, 1.418, 18.073], [5.07, 1.886, 11.62], [9.55, 4.412, 14.231], [10.039, 6.56, 20.11], [4.492, 7.141, 16.049], [1.881, 3.393, 12.168], [7.147, 8.827, 13.87], [5.425, 5.154, 15.255], [10.167, 0.66, 13.332], [10.139, 8.955, 13.203], [3.419, 2.401, 18.088], [0.117, 3.157, 15.954], [9.904, 2.41, 17.904], [9.942, 8.187, 16.083], [6.305, 10.17, 15.844], [8.148, 5.984, 15.286], [8.674, 2.348, 13.359], [3.244, 1.272, 20.103], [0.39, 7.207, 11.911]]}, "notes_on_the_results": {"known_limit": "Where our DFT code holds a lanthanide's 4f shell in the core, it uses pslibrary's PAW files with an added f projector. That projector was set by agreement with VASP, so a repeat in VASP isn't wholly independent. "}, "run_times": ["melt and quench of 2 cells with the learned potential PET-MAD, 64 runs (163 atoms): 2,611 to 8,496 s each on 4 vCPUs (AMD EPYC, Intel Xeon).", "r²SCAN relaxation in our DFT code, 128 runs (163 atoms): 133 to 1,072 s each on 16 vCPUs (AMD EPYC, Intel Xeon).", "HSE06 single point in our DFT code, 4 runs (163 atoms): 507 to 1,267 s each on 16 vCPUs (AMD EPYC, Intel Xeon)."]}